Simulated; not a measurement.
{"material": "amorphous Hf₅₃Ta₄₇ oxide", "family": "amorphous high-κ oxides", "design": {"base": "Hf", "second": "Ta", "second_percent": 47, "third": null, "third_percent": 0, "fourth": null, "fourth_percent": 0, "nitrogen": 0}, "nominal_atomic_percent": {"Hf": 16.38, "O": 69.09, "Ta": 14.53}, "method": "One cell of this glass, which learned potentials quenched from the melt and DFT then relaxed. One cell's values scatter about the glass's. Springs kept the hot anions from pairing. So fast a quench leaves more disorder than a real glass has, and the composition may really crystallise or unmix. VASP then calculated the cells in r²SCAN+rVV10 at one k-point, without spin. A cell counts as relaxed if no force is over 0.15 eV/Å. A learned potential proposes how the ions follow a strain or a field, and directions in which it slides are pinned. That can leave one cell's modulus a fifth too high. The moduli are Voigt's averages, an upper bound. Neighbours are counted within 1.32 times the cation's usual distance to its three nearest anions, and their means are over the cations. The mean bond length averages each kind of bond's median. The formation energy is from the elements' crystals and molecules, whose runs had their own cutoff and k-meshes, with no correction. The electrons' responses are plain r²SCAN's. The spectrum is of independent electrons on a finer mesh, with the empty bands raised by HSE06's shift. Tauc's line is fitted where α is 30,000 to 200,000 per cm, and no gap is given where it ends well below the cells' lowest transitions. The index is at 633 nm, from ε∞ in a finite field, with that spectrum's dispersion.", "check_against_measurements": {"summary": "Against measurements on dense films and bulk glasses of oxides and oxynitrides, this method's mean error, and its root-mean-square error in a change, were: density 1% low and 5% (45 cases); Young's modulus 18% low and 21% (29 cases); index 1% high and 3% (34 cases); dielectric constant κ 3% low and 37% (76 cases); Tauc gap 13% low and 23% (31 cases, and 1 with no value). Over amorphous materials of all sorts, they were 1% high and 2% for 50 bond lengths, and 1% high and 13% for 53 coordination numbers. No formation energy or thermal conductivity was compared.", "properties": {"density": {"bar": "met", "least_change_taken_as_resolved": "12%"}, "Young's modulus": {"bar": "missed, with an error in a change of 21% (23% among films), against a bar of 11% and 64% for predicting no change", "least_change_taken_as_resolved": "26%"}, "refractive index": {"bar": "missed, with an error in a change of 4.1% among films, against a bar of 3.5% and 19% for predicting no change", "least_change_taken_as_resolved": "7%"}, "dielectric constant κ": {"bar": "missed, with an error in a change of 37% (45% among films), against a bar of 15% and 90% for predicting no change", "least_change_taken_as_resolved": "57%"}, "Tauc gap": {"bar": "missed, with an error in a change of 23%, against a bar of 9% and 39% for predicting no change", "least_change_taken_as_resolved": "26%"}, "mean bond length": {"bar": "missed, with an error in a change of 2.7% among films, against a bar of 2% and 22% for predicting no change", "least_change_taken_as_resolved": "4%"}, "mean coordination number": {"bar": "missed, with an error in a change of 13% (15% among films), against a bar of 10% and 69% for predicting no change", "least_change_taken_as_resolved": "17%"}}}, "atoms_in_the_cell": {"Hf": 16, "O": 67, "Ta": 14}, "density_g_per_cm3": 8.366, "youngs_modulus_gpa": 116.766, "mean_coordination": 6.1, "mean_bond_length_angstrom": 2.049, "formation_energy_ev_per_atom": -3.394, "static_dielectric_constant": 18.055, "refractive_index": 2.081, "tauc_gap_ev": 4.856, "bulk_modulus_gpa": 88.506, "shear_modulus_gpa": 45.608, "electronic_dielectric_constant": 4.182, "hse06_gap_between_levels_at_gamma_ev": 4.856, "failures": [], "structure_from_the_learned_potential": {"cubic_cell_side_angstrom": 10.864, "positions_angstrom": {"Hf": [[0.832, 1.356, 6.501], [2.771, 10.77, 1.409], [5.287, 4.452, 7.661], [8.891, 5.367, 4.552], [0.743, 7.24, 4.058], [10.71, 3.646, 0.77], [4.458, 9.274, 9.45], [0.88, 9.115, 7.621], [5.204, 1.245, 8.125], [8.913, 1.814, 3.946], [0.932, 3.328, 3.902], [3.723, 9.281, 6.139], [7.617, 10.757, 10.087], [0.092, 10.842, 10.217], [6.063, 3.033, 4.726], [8.841, 6.265, 1.358]], "O": [[1.774, 3.904, 10.532], [7.116, 7.267, 7.732], [3.366, 2.117, 8.447], [6.116, 3.651, 0.864], [4.327, 1.237, 1.623], [4.028, 5.539, 1.073], [2.084, 0.961, 10.65], [5.479, 2.736, 6.649], [5.306, 0.303, 9.886], [3.371, 4.923, 7.612], [3.081, 10.238, 3.384], [10.519, 5.149, 8.745], [7.217, 0.724, 8.121], [8.778, 4.285, 0.382], [6.792, 6.373, 0.636], [9.742, 1.964, 6.966], [1.83, 5.555, 5.024], [10.59, 10.393, 6.472], [7.806, 1.058, 5.477], [4.937, 7.291, 9.472], [7.572, 6.998, 4.963], [10.105, 2.966, 2.585], [8.198, 9.356, 6.363], [0.512, 8.874, 9.638], [2.19, 2.548, 5.337], [1.913, 7.013, 2.378], [9.27, 10.406, 0.421], [5.345, 8.842, 5.024], [1.091, 0.445, 8.381], [10.781, 5.801, 0.531], [5.768, 5.113, 5.777], [8.92, 0.022, 3.139], [10.717, 2.104, 10.353], [10.061, 7.051, 5.391], [7.599, 5.381, 2.799], [6.759, 10.694, 1.191], [10.818, 1.584, 4.618], [9.328, 10.689, 8.858], [1.854, 8.161, 5.753], [5.729, 3.008, 9.123], [6.621, 5.214, 9.074], [6.978, 2.028, 2.993], [0.882, 3.087, 7.777], [0.172, 9.018, 3.548], [1.835, 6.722, 10.313], [8.507, 3.377, 8.596], [9.958, 7.896, 7.959], [3.518, 9.383, 0.28], [8.016, 3.545, 4.759], [5.092, 4.028, 3.315], [10.174, 5.946, 3.102], [2.492, 0.069, 5.899], [2.06, 1.834, 2.863], [7.494, 1.837, 10.737], [4.842, 1.413, 4.501], [8.919, 7.035, 10.189], [5.184, 6.684, 3.265], [8.93, 8.146, 1.933], [4.151, 7.141, 6.339], [1.247, 6.901, 7.873], [0.725, 10.288, 1.299], [4.9, 10.23, 7.445], [8.732, 5.372, 6.736], [2.882, 9.03, 8.062], [6.693, 9.018, 9.77], [10.49, 4.13, 5.408], [1.385, 4.328, 2.134]], "Ta": [[0.004, 6.832, 9.582], [6.794, 7.117, 9.655], [2.163, 5.776, 1.04], [7.364, 3.639, 10.05], [5.678, 7.003, 4.976], [1.811, 2.396, 9.396], [3.075, 1.05, 4.255], [6.131, 1.512, 1.404], [8.649, 7.577, 6.665], [5.699, 5.196, 1.985], [9.914, 9.699, 2.195], [8.687, 0.262, 6.956], [9.874, 3.956, 7.371], [2.468, 6.253, 6.631]]}}, "structure_relaxed_by_dft": {"cubic_cell_side_angstrom": 10.865, "positions_angstrom": {"Hf": [[0.839, 1.368, 6.498], [2.766, 10.736, 1.407], [5.305, 4.476, 7.674], [8.892, 5.372, 4.537], [0.752, 7.238, 4.056], [10.709, 3.646, 0.771], [4.461, 9.277, 9.439], [0.88, 9.127, 7.609], [5.209, 1.255, 8.133], [8.926, 1.811, 3.928], [0.933, 3.34, 3.898], [3.72, 9.306, 6.123], [7.632, 10.753, 10.089], [0.104, 10.844, 10.213], [6.096, 2.971, 4.758], [8.845, 6.259, 1.347]], "O": [[1.774, 3.916, 10.529], [7.127, 7.271, 7.734], [3.355, 2.109, 8.412], [6.131, 3.631, 0.889], [4.32, 1.191, 1.712], [4.026, 5.493, 1.102], [2.11, 0.955, 10.658], [5.557, 2.755, 6.694], [5.296, 0.329, 9.906], [3.382, 4.936, 7.603], [3.044, 10.219, 3.394], [10.512, 5.16, 8.724], [7.217, 0.719, 8.132], [8.783, 4.28, 0.387], [6.78, 6.362, 0.635], [9.737, 1.973, 6.957], [1.834, 5.552, 5.011], [10.586, 10.412, 6.476], [7.786, 1.097, 5.485], [4.933, 7.29, 9.437], [7.573, 7.003, 4.955], [10.091, 2.976, 2.587], [8.2, 9.366, 6.346], [0.505, 8.88, 9.632], [2.185, 2.548, 5.329], [1.917, 7.006, 2.38], [9.282, 10.43, 0.423], [5.344, 8.858, 5.022], [1.092, 0.461, 8.385], [10.785, 5.795, 0.52], [5.763, 5.135, 5.798], [8.91, 0.01, 3.15], [10.735, 2.104, 10.357], [10.07, 7.034, 5.383], [7.602, 5.391, 2.794], [6.772, 10.677, 1.182], [10.819, 1.589, 4.625], [9.34, 10.697, 8.854], [1.847, 8.167, 5.756], [5.711, 3.018, 9.148], [6.636, 5.217, 9.088], [6.975, 1.971, 3.007], [0.865, 3.088, 7.787], [0.164, 9.013, 3.549], [1.835, 6.739, 10.313], [8.497, 3.387, 8.598], [9.963, 7.899, 7.941], [3.528, 9.36, 0.276], [8.027, 3.549, 4.72], [5.142, 4.0, 3.35], [10.172, 5.96, 3.084], [2.463, 0.072, 5.883], [2.03, 1.844, 2.848], [7.5, 1.823, 10.739], [4.831, 1.386, 4.571], [8.916, 7.035, 10.178], [5.175, 6.665, 3.275], [8.936, 8.144, 1.898], [4.14, 7.176, 6.336], [1.259, 6.921, 7.887], [0.732, 10.269, 1.292], [4.891, 10.245, 7.454], [8.716, 5.373, 6.72], [2.878, 9.047, 8.055], [6.679, 9.027, 9.771], [10.49, 4.133, 5.398], [1.375, 4.327, 2.131]], "Ta": [[0.01, 6.843, 9.569], [6.795, 7.122, 9.661], [2.16, 5.769, 1.03], [7.349, 3.626, 10.066], [5.674, 7.013, 4.988], [1.813, 2.396, 9.396], [3.061, 1.052, 4.232], [6.121, 1.49, 1.405], [8.648, 7.578, 6.644], [5.709, 5.187, 2.014], [9.911, 9.697, 2.19], [8.685, 0.27, 6.954], [9.865, 3.955, 7.362], [2.467, 6.258, 6.628]]}}, "run_times": ["melt and quench on the learned potential PET-MAD-S 1.6, 4 runs (97 atoms): 7,103 to 10,073 s each on 4 vCPUs (AMD EPYC).", "r²SCAN+rVV10 relaxation in VASP, 6 runs (97 atoms): 545 to 3,005 s each on 16 vCPUs (AMD EPYC, Intel Xeon).", "r²SCAN response to a field in VASP, 4 runs (97 atoms): 885 to 1,838 s each on 16 vCPUs (AMD EPYC, Intel Xeon).", "r²SCAN+rVV10 force constants in VASP, 4 runs (97 atoms): 678 to 1,033 s each on 16 vCPUs (AMD EPYC).", "r²SCAN+rVV10 elastic constants in VASP, 6 runs (97 atoms): 747 to 1,213 s each on 16 vCPUs (AMD EPYC, Intel Xeon).", "HSE06 levels in VASP, 4 runs (97 atoms): 205 to 305 s each on 16 vCPUs (AMD EPYC, Intel Xeon).", "r²SCAN optical spectrum in VASP, 4 runs (97 atoms): 444 to 608 s each on 16 vCPUs (Intel Xeon).", "melt and quench on the learned potential PET-MAD-S 1.6 (with VASP's single points, to correct its pressure), 2 runs (97 atoms): 3,775 to 5,157 s each on 4 vCPUs (AMD EPYC, Intel Xeon)."]}